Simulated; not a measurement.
{"formula": "Fe5Rh3", "space_group": "Cmmm", "property": "Bader charges", "method": {"name": "r²SCAN, with Bader's analysis of the density", "program": "our DFT code", "known_error": "In our tests on over 100 crystals, our DFT code's and VASP's mean charges of an element differed by 0.01 e in the median, and by about 0.3 e at most, in perchlorates, where our DFT code's match a calculation with all the electrons."}, "notes": ["Sites are numbered by element in the order of the structure's list, and are given only where an element's atoms differ by 0.05 e or more.", "A Bader charge is not an oxidation state: in a salt it's usually smaller, and in an alloy it also counts how the atoms share the space.", "Our own script averages the atoms' charges, and gives any maximum of the density on a bond between two like atoms of a non-metal or metalloid to those atoms.", "Electrons between the atoms, as in an electride, count as an atom's unless the density has a maximum there.", "The remaining notes are on the crystal's structure and ground state.", "r²SCAN can give a metal moments that are too large, or that the real one lacks, and can choose the wrong order."], "caution": "The crystal's structure or ground state is in some doubt; see the notes after the results.", "structure": {"cell": {"a": 5.93, "b": 8.392, "c": 4.188}, "sites": [["Fe", "2a", 0, 0, 0], ["Fe", "4e", 0.25, 0.25, 0], ["Fe", "4h", 0.2427, 0, 0.5], ["Rh", "2b", 0.5, 0, 0], ["Rh", "4j", 0, 0.2509, 0.5]], "relaxed_in": "r²SCAN", "starting_structure": "a calculated one from the Alexandria database"}, "values": {"mean_charges_e": {"Fe": 0.45, "Rh": -0.75}, "charges_of_unlike_sites_e": {"Fe1": 0.14, "Fe2": 0.53, "Fe3": 0.52}, "mean_basin_volumes_Å3": {"Fe": 10.9, "Rh": 16.5}}, "ground_state": {"method": "r²SCAN", "program": "our DFT code", "energy_above_hull_meV_per_atom": 0, "magnetic_order": "ferromagnetic"}, "notes_on_the_results": {"notes": ["The remaining notes are on the crystal's structure and ground state.", "The ground state leaves out spin–orbit coupling, which is strong on Rh, and can change or remove the moments, and with them the order and any gap."]}, "run_times": {"this_property": ["Our DFT code, r²SCAN single point with Bader charges (8 atoms, 864 k-points, spin-polarised): 35 s on 16 vCPUs (AMD EPYC)."]}}